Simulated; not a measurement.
{"formula": "Zr2NiP2", "space_group": "P6_3/mmc", "property": "Bader charges", "method": {"name": "r²SCAN, with Bader's analysis of the density", "program": "our DFT code", "known_error": "In our tests on over 100 crystals, our DFT code's and VASP's mean charges of an element differed by 0.01 e in the median, and by about 0.3 e at most, in perchlorates, where our DFT code's match a calculation with all the electrons."}, "notes": ["Sites are numbered by element in the order of the structure's list, and are given only where an element's atoms differ by 0.05 e or more.", "A Bader charge is not an oxidation state: in a salt it's usually smaller, and in an alloy it also counts how the atoms share the space.", "Our own script averages the atoms' charges, and gives any maximum of the density on a bond between two like atoms of a non-metal or metalloid to those atoms.", "Electrons between the atoms, as in an electride, count as an atom's unless the density has a maximum there."], "values": {"mean_charges_e": {"Zr": 1.72, "Ni": -0.45, "P": -1.49}, "charges_of_unlike_sites_e": {"P1": -1.8, "P2": -1.17}, "mean_basin_volumes_Å3": {"Zr": 13.4, "Ni": 12.6, "P": 20.4}}, "structure": {"cell": {"a": 3.753, "c": 13.161}, "sites": [["Zr", "4f", "1/3", "2/3", 0.6102], ["Ni", "2b", 0, 0, 0.25], ["P", "2a", 0, 0, 0], ["P", "2c", "1/3", "2/3", 0.25]], "relaxed_in": "r²SCAN", "starting_structure": "a calculated one from the Materials Project"}, "ground_state": {"method": "r²SCAN", "program": "our DFT code", "energy_above_hull_meV_per_atom": 0, "magnetic_order": "none"}, "run_times": {"this_property": ["Our DFT code, r²SCAN single point with Bader charges (10 atoms, 676 k-points): 13 s on 4 vCPUs (AMD EPYC)."]}}